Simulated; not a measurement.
{"material": "amorphous Ta₇₇Ga₁₄Si₉ oxide", "family": "optical oxide films and glasses", "design": {"base": "Ta", "second": "Si", "second_percent": 9, "third": "Ga", "third_percent": 14, "fourth": null, "fourth_percent": 0}, "nominal_atomic_percent": {"Ga": 4.22, "O": 69.83, "Si": 2.71, "Ta": 23.23}, "method": "One cell of this glass, which learned potentials quenched from the melt and DFT then relaxed. One cell's values scatter about the glass's. Springs kept the hot anions from pairing. So fast a quench leaves more disorder than a real glass has, and the composition may really crystallise or unmix. VASP then calculated the cells in r²SCAN+rVV10 at one k-point, without spin. A cell counts as relaxed if no force is over 0.15 eV/Å. A learned potential proposes how the ions follow a strain or a field, and directions in which it slides are pinned. That can leave one cell's modulus a fifth too high. The moduli are Voigt's averages, an upper bound. Neighbours are counted within 1.32 times the cation's usual distance to its three nearest anions, and their means are over the cations. The mean bond length averages each kind of bond's median. The formation energy is from the elements' crystals and molecules, whose runs had their own cutoff and k-meshes, with no correction. The electrons' responses are plain r²SCAN's. The spectrum is of independent electrons on a finer mesh, with the empty bands raised by HSE06's shift. Tauc's line is fitted where α is 30,000 to 200,000 per cm, and no gap is given where it ends well below the cells' lowest transitions. The index is at 633 nm, from ε∞ in a finite field, with that spectrum's dispersion.", "check_against_measurements": {"summary": "Against measurements on dense films and bulk glasses of oxides and oxynitrides, this method's mean error, and its root-mean-square error in a change, were: density 1% low and 5% (45 cases); Young's modulus 18% low and 21% (29 cases); index 1% high and 3% (34 cases); dielectric constant κ 3% low and 37% (76 cases); Tauc gap 13% low and 23% (31 cases, and 1 with no value). Over amorphous materials of all sorts, they were 1% high and 2% for 50 bond lengths, and 1% high and 13% for 53 coordination numbers. No formation energy or thermal conductivity was compared.", "properties": {"density": {"bar": "met", "least_change_taken_as_resolved": "12%"}, "Young's modulus": {"bar": "missed, with an error in a change of 21% (23% among films), against a bar of 11% and 64% for predicting no change", "least_change_taken_as_resolved": "26%"}, "refractive index": {"bar": "missed, with an error in a change of 4.1% among films, against a bar of 3.5% and 19% for predicting no change", "least_change_taken_as_resolved": "7%"}, "dielectric constant κ": {"bar": "missed, with an error in a change of 37% (45% among films), against a bar of 15% and 90% for predicting no change", "least_change_taken_as_resolved": "57%"}, "Tauc gap": {"bar": "missed, with an error in a change of 23%, against a bar of 9% and 39% for predicting no change", "least_change_taken_as_resolved": "26%"}, "mean bond length": {"bar": "missed, with an error in a change of 2.7% among films, against a bar of 2% and 22% for predicting no change", "least_change_taken_as_resolved": "4%"}, "mean coordination number": {"bar": "missed, with an error in a change of 13% (15% among films), against a bar of 10% and 69% for predicting no change", "least_change_taken_as_resolved": "17%"}}}, "atoms_in_the_cell": {"Ga": 4, "O": 72, "Si": 3, "Ta": 24}, "density_g_per_cm3": 6.653, "youngs_modulus_gpa": 86.419, "mean_coordination": 5.355, "mean_bond_length_angstrom": 1.924, "formation_energy_ev_per_atom": -2.903, "static_dielectric_constant": 15.703, "refractive_index": 1.996, "tauc_gap_ev": 4.76, "bulk_modulus_gpa": 72.658, "shear_modulus_gpa": 33.193, "electronic_dielectric_constant": 3.832, "hse06_gap_between_levels_at_gamma_ev": 4.92, "failures": [], "structure_from_the_learned_potential": {"cubic_cell_side_angstrom": 11.474, "positions_angstrom": {"Ga": [[5.95, 3.531, 4.451], [1.08, 9.195, 3.516], [3.166, 1.456, 4.895], [11.396, 1.235, 3.305]], "O": [[1.663, 7.505, 8.522], [5.086, 1.87, 4.564], [7.784, 3.667, 5.021], [1.786, 1.755, 3.697], [3.969, 11.13, 4.87], [9.494, 0.331, 6.794], [10.724, 5.115, 4.884], [1.865, 10.34, 10.287], [6.291, 1.688, 9.212], [2.083, 0.57, 6.278], [4.098, 10.593, 0.091], [2.051, 5.441, 5.925], [10.615, 5.785, 8.844], [9.085, 9.472, 6.135], [10.273, 1.89, 4.574], [8.946, 9.578, 2.999], [3.819, 7.929, 9.935], [2.883, 9.953, 8.026], [5.172, 3.7, 7.762], [7.455, 5.266, 0.691], [6.366, 0.069, 11.206], [4.284, 5.52, 1.145], [10.609, 7.76, 4.363], [5.995, 4.072, 2.735], [10.172, 3.428, 10.073], [2.59, 5.605, 10.106], [3.402, 1.897, 9.688], [0.065, 7.637, 10.58], [8.885, 5.411, 6.899], [7.142, 1.987, 6.997], [9.851, 11.452, 9.496], [3.306, 1.436, 1.594], [10.046, 0.805, 1.775], [0.967, 5.544, 1.609], [4.324, 0.853, 7.478], [1.218, 9.45, 5.393], [11.174, 10.381, 0.076], [3.863, 6.166, 7.878], [11.363, 9.856, 8.379], [9.585, 3.889, 1.243], [9.397, 8.359, 8.575], [5.065, 4.267, 10.501], [7.684, 0.867, 4.553], [6.302, 10.904, 6.278], [9.898, 6.491, 0.995], [5.716, 0.191, 2.493], [8.654, 10.224, 0.417], [2.518, 3.737, 8.299], [11.399, 7.252, 6.734], [0.086, 10.841, 3.169], [7.651, 3.96, 8.835], [6.028, 9.606, 3.927], [8.633, 1.625, 11.254], [8.664, 5.459, 3.078], [3.846, 8.661, 5.693], [9.825, 2.988, 7.159], [4.258, 7.083, 3.239], [7.921, 7.034, 4.94], [0.246, 2.583, 1.891], [4.93, 4.784, 5.327], [5.198, 10.355, 9.049], [2.784, 4.308, 2.973], [2.36, 3.477, 0.228], [11.428, 8.662, 2.031], [2.858, 9.546, 3.035], [0.244, 1.415, 11.009], [5.629, 2.459, 0.703], [2.233, 7.55, 1.049], [3.021, 2.851, 6.155], [7.718, 10.709, 8.758], [1.603, 7.151, 3.762], [1.085, 1.031, 8.567]], "Si": [[6.529, 2.96, 8.208], [2.975, 6.793, 9.092], [8.897, 5.325, 1.502]], "Ta": [[8.092, 11.421, 10.633], [8.923, 1.774, 5.835], [2.116, 2.852, 2.023], [10.226, 10.395, 1.671], [4.301, 8.806, 3.911], [11.204, 7.562, 8.664], [0.316, 11.333, 9.921], [0.597, 6.398, 5.24], [4.951, 0.684, 0.919], [6.01, 0.184, 7.977], [2.665, 1.792, 7.896], [3.615, 9.78, 9.922], [10.272, 2.441, 0.269], [9.502, 10.154, 7.934], [8.796, 5.3, 5.018], [5.793, 4.364, 0.925], [9.478, 4.27, 8.446], [6.007, 0.055, 4.452], [3.317, 3.814, 10.14], [2.683, 10.202, 6.224], [2.831, 6.192, 2.194], [0.257, 7.149, 0.89], [3.72, 4.647, 6.703], [9.0, 8.54, 4.55]]}}, "structure_relaxed_by_dft": {"cubic_cell_side_angstrom": 11.35, "positions_angstrom": {"Ga": [[6.083, 3.481, 4.563], [1.19, 9.075, 3.27], [3.188, 1.376, 4.733], [0.005, 1.223, 3.225]], "O": [[1.646, 7.461, 8.709], [5.115, 1.822, 4.413], [7.937, 3.729, 5.037], [1.791, 1.849, 3.608], [4.059, 10.926, 4.821], [9.124, 0.44, 6.778], [10.738, 5.076, 4.859], [1.89, 10.472, 9.828], [6.37, 1.684, 9.185], [2.052, 0.384, 6.054], [3.88, 10.397, 0.143], [2.028, 5.532, 5.724], [10.54, 5.787, 8.859], [8.857, 9.439, 6.031], [10.328, 1.848, 4.624], [8.909, 9.415, 2.912], [3.962, 7.828, 9.812], [2.992, 9.568, 7.741], [4.852, 3.659, 8.035], [7.431, 5.1, 0.652], [6.184, 11.321, 11.259], [4.407, 5.421, 1.065], [9.931, 7.387, 4.529], [6.046, 4.102, 2.865], [9.884, 3.591, 10.188], [2.846, 5.452, 9.993], [3.223, 1.74, 9.42], [11.295, 7.61, 10.597], [8.849, 5.507, 6.899], [6.814, 2.192, 6.867], [9.626, 0.027, 9.385], [3.176, 1.42, 1.632], [9.966, 0.773, 1.799], [1.245, 5.225, 1.392], [4.24, 0.876, 7.277], [1.216, 8.955, 5.191], [11.147, 10.302, 0.01], [3.762, 6.173, 7.691], [11.156, 9.789, 8.249], [9.279, 3.614, 1.634], [9.201, 8.291, 8.52], [5.208, 3.817, 10.526], [7.695, 1.049, 4.393], [6.38, 10.873, 6.209], [9.937, 6.102, 1.039], [5.343, 10.912, 2.621], [8.597, 10.128, 0.348], [2.355, 3.689, 8.101], [11.319, 7.243, 6.764], [0.197, 10.7, 3.057], [7.462, 4.113, 8.75], [6.459, 9.405, 4.133], [8.439, 1.609, 11.218], [8.432, 5.591, 3.092], [3.922, 8.512, 5.308], [9.732, 3.03, 7.227], [4.38, 7.245, 2.956], [7.457, 6.964, 5.034], [0.234, 2.635, 1.836], [4.976, 4.625, 5.477], [5.05, 10.454, 9.017], [2.935, 4.333, 3.002], [2.583, 3.309, 0.127], [11.256, 8.479, 1.965], [2.914, 9.566, 2.852], [0.167, 1.519, 10.826], [5.656, 2.192, 1.13], [2.259, 7.431, 0.934], [2.94, 2.786, 5.972], [7.5, 10.547, 8.683], [1.487, 7.027, 3.461], [0.793, 1.138, 8.241]], "Si": [[6.362, 3.052, 8.231], [3.031, 6.726, 9.034], [8.77, 5.141, 1.606]], "Ta": [[7.86, 11.328, 10.522], [8.909, 1.969, 5.764], [2.076, 3.03, 1.936], [10.146, 10.23, 1.609], [4.507, 8.974, 3.615], [11.051, 7.594, 8.627], [0.219, 11.324, 9.746], [0.541, 6.54, 5.121], [4.741, 0.509, 1.097], [5.911, 0.324, 7.85], [2.459, 1.735, 7.656], [3.563, 9.663, 9.776], [10.065, 2.453, 0.36], [9.265, 10.08, 7.833], [8.807, 5.565, 4.998], [5.833, 4.143, 1.033], [9.323, 4.375, 8.436], [6.118, 0.1, 4.434], [3.477, 3.639, 9.862], [2.675, 9.885, 6.001], [2.991, 6.128, 2.097], [0.319, 6.914, 0.898], [3.516, 4.626, 6.589], [8.379, 8.544, 4.504]]}}, "run_times": ["melt and quench on the learned potential PET-MAD-S 1.6 (with VASP's single points, to correct its pressure), 6 runs (99 to 103 atoms): 8,475 to 10,107 s each on 4 vCPUs (AMD EPYC).", "r²SCAN+rVV10 relaxation in VASP, 6 runs (99 to 103 atoms): 929 to 3,738 s each on 16 vCPUs (AMD EPYC).", "r²SCAN response to a field in VASP, 4 runs (99 to 103 atoms): 1,992 to 4,101 s each on 16 vCPUs (AMD EPYC).", "r²SCAN+rVV10 force constants in VASP, 4 runs (99 to 103 atoms): 974 to 1,480 s each on 16 vCPUs (AMD EPYC, Intel Xeon).", "r²SCAN+rVV10 elastic constants in VASP, 6 runs (99 to 103 atoms): 1,611 to 2,507 s each on 16 vCPUs (AMD EPYC, Intel Xeon).", "HSE06 levels in VASP, 4 runs (99 to 103 atoms): 257 to 446 s each on 16 vCPUs (AMD EPYC).", "r²SCAN optical spectrum in VASP, 4 runs (99 to 103 atoms): 613 to 1,357 s each on 16 vCPUs (AMD EPYC, Intel Xeon).", "r²SCAN response to a field in VASP (again, by damped steps, as the Born charges had missed their sum rule) (103 atoms): 5,213 s on 16 vCPUs (AMD EPYC)."]}